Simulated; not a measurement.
{"formula": "Cu2BeSiSe4", "space_group": "I-42m", "property": "Seebeck coefficient against doping and temperature", "of": {"carriers": "holes"}, "method": {"name": "Boltzmann equation at a constant relaxation time, on r²SCAN's bands with spin–orbit coupling", "program": "The DFT code and BoltzTraP2 26.3.1", "known_error": "In our tests on 18 doped crystals with gaps under 1 eV in r²SCAN, it missed 76 measured coefficients by 24 μV/K in the median, and nine in ten by under 100."}, "notes": ["BoltzTraP2 interpolated the bands from 180 k-points that symmetry leaves distinct, and misses further points near the edges by about 1 meV.", "Each mass is that of one parabolic band with as many holes and the same conductivity or Seebeck coefficient. Those are of the holes alone, and count the undoped crystal's own among them.", "The values without an axis are for grains of all orientations side by side.", "While one sign of carrier conducts, the coefficient depends on how the relaxation time changes with energy, and not on its length. The second set of values has scattering in proportion to the density of states, which in doped crystals missed measurements by more, nearly always falling short, and sometimes had the wrong sign.", "Doping only moves the Fermi level in the static crystal's bands, which is crude at 10²¹ per cm³. Phonon drag and polarons are left out, and whether the crystal can be so doped or so heated isn't calculated.", "The remaining notes are on the crystal's structure and ground state.", "Another structure of this formula, one from our own calculations in space group I-4, lies 34 meV per atom below the crystal.", "r²SCAN puts Cu's and Ag's filled d levels too high, so such a compound's gap is typically 0.6 to 1.1 eV too narrow, and can close."], "caution": "Some of these results are doubtful; see the notes after them.", "values": {"net_doping_per_cm3": [1e+18, 1e+19, 1e+20, 1e+21], "seebeck_coefficient_microvolt_per_K": {"300 K": [492, 305, 151, 55], "600 K": [627, 431, 246, 113], "900 K": [495, 508, 318, 159]}, "seebeck_coefficient_with_scattering_by_density_of_states_microvolt_per_K": {"300 K": [356, 177, 77, -4], "600 K": [506, 312, 145, 21], "900 K": [254, 387, 205, 56]}, "seebeck_coefficient_by_axis_microvolt_per_K": {"a": {"300 K": [488, 303, 154, 60], "600 K": [633, 437, 253, 121], "900 K": [456, 517, 328, 168]}, "c": {"300 K": [498, 307, 145, 44], "600 K": [616, 419, 232, 94], "900 K": [582, 489, 298, 136]}}, "conductivity_over_relaxation_time_1e18_per_ohm_m_s": {"300 K": [0.041, 0.4, 3.7, 28], "600 K": [0.034, 0.34, 3.3, 26], "900 K": [0.036, 0.28, 2.8, 23]}, "conductivity_over_relaxation_time_by_axis_1e18_per_ohm_m_s": {"a": {"300 K": [0.039, 0.38, 3.5, 29], "600 K": [0.033, 0.33, 3.2, 27], "900 K": [0.037, 0.29, 2.8, 24]}, "c": {"300 K": [0.044, 0.44, 4.1, 27], "600 K": [0.036, 0.36, 3.4, 24], "900 K": [0.032, 0.28, 2.7, 20]}}, "undoped_seebeck_coefficient_microvolt_per_K": {"600 K": -290, "900 K": -216}, "undoped_seebeck_coefficient_with_scattering_by_density_of_states_microvolt_per_K": {"600 K": -488, "900 K": -386}, "undoped_seebeck_coefficient_by_axis_microvolt_per_K": {"a": {"600 K": -399, "900 K": -294}, "c": {"600 K": 59, "900 K": 81}}, "undoped_conductivity_over_relaxation_time_1e18_per_ohm_m_s": {"600 K": 0.00058, "900 K": 0.026}, "undoped_conductivity_over_relaxation_time_by_axis_1e18_per_ohm_m_s": {"a": {"600 K": 0.00066, "900 K": 0.03}, "c": {"600 K": 0.00041, "900 K": 0.016}}, "undoped_carriers_of_each_sign_per_cm3": {"600 K": 5700000000000000.0, "900 K": 3e+17}, "fermi_level_below_the_valence_band_top_eV": {"300 K": [-0.07, 0.0, 0.08, 0.25], "600 K": [-0.22, -0.1, 0.03, 0.22], "900 K": [-0.4, -0.23, -0.04, 0.18]}, "conductivity_mass_in_electron_masses": {"300 K": [0.69, 0.71, 0.76, 1.0], "600 K": [0.82, 0.82, 0.86, 1.1], "900 K": [0.99, 1.0, 1.0, 1.2]}, "seebeck_mass_in_electron_masses": {"300 K": [0.99, 1.1, 1.3, 1.9], "600 K": [1.4, 1.4, 1.5, 2.1], "900 K": [1.8, 1.8, 1.8, 2.2]}, "highest_power_factor_over_relaxation_time_1e10_W_per_m_K2_s": {"300 K": 8.9, "600 K": 33, "900 K": 58}, "doping_at_that_power_factor_per_cm3": {"300 K": 2e+20, "600 K": 1e+21, "900 K": 1e+21}, "seebeck_coefficient_at_that_power_factor_microvolt_per_K": {"300 K": 114, "600 K": 113, "900 K": 159}, "gap_of_these_bands_eV": 0.95}, "structure": {"cell": {"a": 5.312, "c": 11.176}, "sites": [["Cu", "4d", 0, 0.5, 0.25], ["Be", "2a", 0, 0, 0], ["Si", "2b", 0, 0, 0.5], ["Se", "8i", 0.247, 0.247, 0.1187]], "relaxed_in": "r²SCAN", "starting_structure": "a calculated one, made by putting other elements into a structure from the Materials Project or the Crystallography Open Database and relaxing it with the learned potential PET-OMat"}, "ground_state": {"method": "r²SCAN", "program": "dft", "energy_above_hull_meV_per_atom": 37, "magnetic_order": "none"}, "notes_on_the_results": {"notes": ["The undoped crystal's own electrons and holes change the coefficient by 10 μV/K or more up to 10¹⁸ per cm³ at 900 K, and the second set's often at heavier doping and lower temperature too. Those values hang on the gap, and on giving electrons and holes the same relaxation time. r²SCAN usually makes a gap too narrow. HSE06 gives these bands a gap of 1.63 eV.", "The bands have a gap of 0.95 eV, against a gap of 1.00 eV without spin–orbit coupling.", "Within 0.3 eV of their top, the valence bands have maxima at Γ (one valley), at Γ (one valley, 0.08 eV lower) and at the zone-boundary point k = (0.5, 0.5, 0) (2 valleys, 0.29 eV lower). Here k is in the reciprocal axes of the conventional cell. Valleys with a barrier of under 15 meV between them count as one.", "The undoped values hang on the gap, and the coefficient above all on the assumption that electrons and holes have the same relaxation time. At 600 K they hold only for a perfect crystal, since a real one's defects can outnumber so few carriers. At 300 K the gap is too wide for the sums to give them.", "The highest power factor is sought among the dopings of 10¹⁷ to 10²¹ per cm³ that give the coefficient the carriers' own sign, and leave the Fermi level within 0.5 eV of the gap. At 600 and 900 K it is still rising at one of those limits."]}, "run_times": {"this_property": ["r²SCAN+SOC single point with band energies, 3 runs (8 atoms, 75 k-points): from 13 s (bands at 30 k-points) to 26 s (bands at 112 k-points) on 16 vCPUs (AMD EPYC), summing to 58 s.", "r²SCAN+SOC single point with band energies (8 atoms, 75 k-points, bands at 3 k-points): 15 s on 4 vCPUs (AMD EPYC).", "BoltzTraP2, band interpolation and Boltzmann transport (8 atoms, 14 bands, 180 irreducible k-points): 16 s on 4 vCPUs (AMD EPYC).", "BoltzTraP2, band interpolation and search for valleys (8 atoms, 14 bands, 180 irreducible k-points): 11 s on 4 vCPUs (AMD EPYC).", "Together these used 18 vCPU-minutes."]}}